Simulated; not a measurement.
{"formula": "ZrNb3V8", "space_group": "P3m1", "property": "orbital make-up of the electronic states", "method": {"name": "r²SCAN, with Löwdin's projections of the states", "program": "our DFT code", "known_error": "In our tests on 61 crystals, our DFT code and VASP agreed within 0.05 eV on a centre and 1 point on a share nine times in ten, but another choice of orbitals often changes a share by 10 to 60% of itself, and typically moves a centre by 0.1 eV, or by 0.3 for an early metal's d and 0.7 for a metal's p."}, "notes": ["Our DFT code projects the states on free atoms' orbitals, made orthogonal by Löwdin's method, and our own script averages over energy, so counts and shares are approximate.", "A shell's centre is the mean energy of the middle 80% of its filled states, over all its element's atoms, and its marks are the means around their 10% and 90% points. Its count includes its share of the bonds, so a formally empty shell has one too.", "Energies are from the Fermi level, and states are counted down to −17 eV. A shell may have gaps between its marks, so its centre is a mean and needn't be a level. Weight in a distant band can pull a mark far out, and the centre too.", "Densities of states are of both spins, and are converged to about 5%, except beside narrow peaks and in dips. Those at the Fermi level are averaged over about 0.1 eV, so beside a steep edge they take in its tail.", "The rest of the states lies in shells that aren't named, such as most elements' outer s, or in no orbital, as between the atoms. Most metals' empty p shells aren't projected on, so their neighbours' counts and shares take in part of that weight."], "values": {"filled_shells": {"Zr 4d": {"electrons_per_atom": 3.2, "centre_eV": -1.31, "lower_mark_eV": -3.1, "upper_mark_eV": -0.3}, "Nb 4d": {"electrons_per_atom": 4.3, "centre_eV": -1.48, "lower_mark_eV": -3.1, "upper_mark_eV": -0.4}, "V 3d": {"electrons_per_atom": 4.0, "centre_eV": -1.21, "lower_mark_eV": -2.8, "upper_mark_eV": -0.3}}, "states_at_the_fermi_level_per_eV_per_atom": 1.27, "mean_states_per_eV_per_atom_in_ranges_from_the_fermi_level": {"−1.5 to 0 eV": 1.94, "−0.3 to 0 eV": 1.49, "0 to 0.3 eV": 0.82, "0 to 1.5 eV": 0.86}, "shares_at_the_fermi_level_percent": {"V 3d": 60, "Nb 4d": 15, "Zr 4d": 6, "the rest": 19}, "states_at_the_fermi_level_per_eV_per_atom_of_its_element": {"Zr 4d": 0.86, "Nb 4d": 0.77, "V 3d": 1.15}}, "structure": {"cell": {"a": 5.115, "c": 8.152}, "sites": [["Zr", "1a", 0, 0, 0], ["Nb", "1a", 0, 0, 0.3797], ["Nb", "1b", "1/3", "2/3", 0.4998], ["Nb", "1b", "1/3", "2/3", 0.8717], ["V", "1c", "2/3", "1/3", 0.438], ["V", "1c", "2/3", "1/3", 0.9368], ["V", "3d", 0.4971, 0.5029, 0.192], ["V", "3d", 0.8355, 0.1645, 0.6827]], "relaxed_in": "r²SCAN", "starting_structure": "a calculated one from the Open Quantum Materials Database"}, "ground_state": {"method": "r²SCAN", "program": "our DFT code", "energy_above_hull_meV_per_atom": 23, "magnetic_order": "none"}, "notes_on_the_results": {"notes": ["Within 1.5 eV of the Fermi level the density of states, per eV and atom and averaged over about 0.1 eV, is highest (2.45) at −0.70 eV. It stays above half of that from −1.53 to +0.03 eV, which reaches beyond those 1.5 eV. Within 1.5 eV of the Fermi level it is lowest (0.50) at +0.50 eV."]}, "run_times": {"this_property": ["Our DFT code, r²SCAN single point with density of states (12 atoms, 320 k-points, 1,800-point k-mesh for the density of states): 45 s on 16 vCPUs (AMD EPYC)."]}}